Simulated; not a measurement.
{"formula": "Ag2ScInS4", "space_group": "I-4", "property": "dielectric response", "method": {"name": "r²SCAN perturbation theory, at 0 K", "program": "dft", "known_error": "In our tests against measurements, in r²SCAN, electronic permittivities over 5, in transition metals' compounds, were typically 16% too high (12 crystals), and static ones under 20 in those compounds were 13% off (10, mostly measured at room temperature)."}, "notes": ["The indices and the reflectance, at normal incidence, hold well below the gap and above the vibrations, and the polarisability is by Clausius and Mossotti's relation. A single permittivity is a mean over directions, and the single index and the reflectance follow from the mean electronic permittivity. The principal indices are listed lowest first, and the birefringence is their spread.", "Tensors have x along a and y in the plane of a and b, and a Born tensor is that of the atom at its site's listed position, with a row for each direction of the field. An element's sites are numbered in the structure's order.", "The listed frequencies are harmonic, at Γ and transverse, with each degenerate set given once. Stability away from Γ wasn't calculated.", "The static permittivity is for a cell that keeps its shape, so it leaves out any part from a piezoelectric strain.", "The remaining notes are on the crystal's structure and ground state.", "r²SCAN puts Cu's and Ag's filled d levels too high, so such a compound's gap is typically 0.6 to 1.1 eV too narrow, and can close."], "caution": "Some of these results are doubtful; see the notes after them.", "structure": {"cell": {"a": 5.837, "c": 11.459}, "sites": [["Ag", "2a", 0, 0, 0], ["Ag", "2c", 0, 0.5, 0.25], ["Sc", "2b", 0, 0, 0.5], ["In", "2d", 0, 0.5, 0.75], ["S", "8g", 0.2352, 0.2489, 0.6241]], "relaxed_in": "r²SCAN", "starting_structure": "a calculated one from the Alexandria database"}, "values": {"static_permittivity": 9.12, "electronic_permittivity": 6.01, "ionic_permittivity": 3.11, "refractive_index": 2.45, "principal_refractive_indices": [2.445, 2.454, 2.454], "birefringence": 0.009, "reflectance_below_the_gap": 0.177, "electronic_polarisability_Å3_per_formula_unit": 29.1, "static_permittivity_tensor": [[8.91, 0, 0], [0, 8.91, 0], [0, 0, 9.53]], "electronic_permittivity_tensor": [[6.02, 0, 0], [0, 6.02, 0], [0, 0, 5.98]], "born_charges_e": [{"site": "Ag1", "mean": 1.0, "tensor": [[1.01, -0.05, 0], [0.05, 1.01, 0], [0, 0, 0.98]]}, {"site": "Ag2", "mean": 1.01, "tensor": [[1.06, 0.09, 0], [-0.09, 1.06, 0], [0, 0, 0.92]]}, {"site": "Sc", "mean": 3.02, "tensor": [[2.93, -0.32, 0], [0.32, 2.93, 0], [0, 0, 3.2]]}, {"site": "In", "mean": 2.98, "tensor": [[2.86, 0.04, 0], [-0.04, 2.86, 0], [0, 0, 3.21]]}, {"site": "S", "mean": -2.0, "tensor": [[-1.77, -0.1, -0.21], [-0.22, -2.16, -0.86], [-0.3, -0.78, -2.07]]}], "infrared_active_frequencies_cm-1": [32, 48, 63, 77, 133, 159, 202, 206, 287, 301, 345, 349], "permittivity_that_each_adds": [0.03, 0.07, 0.02, 0.15, 0.25, 0.22, 0.36, 0.36, 0.46, 0.03, 0.67, 0.47], "other_optical_frequencies_cm-1": [230, 272, 334], "highest_polar_longitudinal_frequency_cm-1": 392}, "ground_state": {"method": "r²SCAN", "program": "dft", "energy_above_hull_meV_per_atom": 75, "magnetic_order": "none"}, "notes_on_the_results": {"notes": ["The k-mesh may be coarse for the vibrations. It wasn't refined further, since a small error in their forces would change the static permittivity by under 4%.", "Of the 3.11 that the ions add to the mean permittivity, 0.67 comes from the vibration at 345 cm⁻¹ (kinetic energy 57% S and 43% Sc), 0.47 from that at 349 cm⁻¹ (58% S and 41% Sc) and 0.46 from that at 287 cm⁻¹ (76% S and 18% In). The lowest vibration that adds 0.1 or more is at 77 cm⁻¹ (37% Ag, 32% In, 16% S and 15% Sc), and adds 0.15. The polar vibrations' mean frequency, weighted by what each adds and taken over inverse squares, is 161 cm⁻¹. That leaves out those under 48 cm⁻¹, which together add only 0.03.", "The lowest optical vibration's kinetic energy is 81% Ag and 13% S, and the highest one's 58% S and 41% Sc."]}, "run_times": {"this_property": ["r²SCAN DFPT Γ-point phonons, permittivity and Born charges with their ground state (8 atoms, 75 k-points, further k-points of its own for the field's response): 32 s on 16 vCPUs (Intel Xeon)."]}}